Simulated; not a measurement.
{"formula": "BaAu2SiTe4", "space_group": "I222", "property": "piezoelectric response", "method": {"name": "r²SCAN+rVV10, from the Berry phases and stresses of strained cells, the Born charges and the vibrations at Γ, at 0 K, with the response to a field in r²SCAN", "program": "dft", "known_error": "In our tests of r²SCAN on three crystals like wurtzite, d₃₃ was 2 to 20% from the measured one, and a soft crystal's coefficients, or those whose electrons' and atoms' parts largely cancel, can be much further off."}, "notes": ["The coefficients are the independent ones of one domain, in Voigt's notation, with x along a and y in the plane of a and b. e is for a held strain, and d for a free crystal. Both change sign in the inverted crystal.", "The values leave out spin–orbit coupling.", "The remaining notes are on the crystal's structure and ground state.", "The ground state's two gaps alone don't show whether spin–orbit coupling has inverted the bands.", "Without spin–orbit coupling, a narrow gap in r²SCAN+rVV10 of a compound of Sb, Te, Hg or Tl can be too wide as well as too narrow."], "caution": "Some of these results are doubtful; see the notes after them.", "values": {"largest_longitudinal_e_C_per_m2": null, "largest_longitudinal_d_pC_per_N": null, "largest_shear_d_pC_per_N": null, "size_of_hydrostatic_d_pC_per_N": null, "largest_longitudinal_g_mV_m_per_N": null, "largest_thickness_coupling_k2_percent": null, "largest_shear_thickness_coupling_k2_percent": null, "largest_clamped_film_e31f_C_per_m2": null, "largest_harvesting_figure_GPa": null, "e_C_per_m2": null, "d_pC_per_N": null}, "structure": {"cell": {"a": 7.174, "b": 8.279, "c": 8.738}, "sites": [["Ba", "2a", 0, 0, 0], ["Au", "4j", 0, 0.5, 0.1676], ["Si", "2c", 0, 0, 0.5], ["Te", "8k", 0.201, 0.1814, 0.6653]], "relaxed_in": "r²SCAN+rVV10", "starting_structure": "a calculated one from the Open Quantum Materials Database"}, "ground_state": {"method": "r²SCAN+rVV10", "program": "dft", "energy_above_hull_meV_per_atom": 39, "magnetic_order": "none"}, "notes_on_the_results": {"notes": ["The numbers that follow are only as calculated, and are too unsure to count as results. In r²SCAN+rVV10 the least direct gap is only 0.24 eV, under our limit of 0.3 eV, below which the response to a field may not be converged. A small error in the forces would change the coefficients e by more than a quarter, mostly through the vibration at 22 cm⁻¹. That vibration's kinetic energy is 44% Te, 39% Ba and 17% Au.", "Piezoelectric stress coefficients, with x along a and y in the plane of a and b: e₁₄ = 0.24, e₂₅ = −0.03 and e₃₆ = −0.07 C/m². Strain coefficients, for a free crystal, as calculated but too unsure to count: d₁₄ = 49.5, d₂₅ = −2.6 and d₃₆ = −3.9 pC/N.", "Elastic constants, with the atoms free and no field: C₁₁ = 73.5, C₁₂ = 30.1, C₁₃ = 17.4, C₂₂ = 30.6, C₂₃ = 20.7, C₃₃ = 34.3, C₄₄ = 4.8, C₅₅ = 12.8 and C₆₆ = 17.1 GPa.", "The longitudinal e is largest in size along (x, y, z) = (0.58, 0.58, 0.58), at +0.05 C/m². Of that, −0.17 comes from the electrons with the atoms held, and +0.22 from the atoms' shifts, to which the vibration at 22 cm⁻¹ (44% Te, 39% Ba and 17% Au, by kinetic energy) gives +0.16.", "A plate's most nearly longitudinal thickness vibration has a coupling k² of under 0.1%, however the plate is cut. A shear thickness vibration's k² is too unsure to count as a result, since a small error in the forces would change it by more than a quarter.", "A clamped film's transverse coefficient e₃₁,f is too unsure to count as a result, since a small error in the forces would change it by more than a quarter.", "The strain coefficients d are too unsure to count one by one, since together they would change by more than a quarter with C₁₁, C₂₂, … C₆₆ each 1 GPa stiffer and the vibrations stiffer by their likely error. Most of that change comes from the vibrations, the lowest of which is at 11 cm⁻¹. So stiffened, the largest longitudinal d would be 2.5 pC/N, a plate's largest voltage coefficient g would be 21.1 mV m/N and the largest shear coefficient would be 21.5 pC/N. The crystal isn't polar, so an equal pressure on all sides gives no polarisation.", "Those oversensitive figures came out as follows: the shear k² 0.7%, e₃₁,f 0.24 C/m², e₃₁,f²/ε 0.4 GPa, the largest longitudinal d 8.3 pC/N, a plate's largest g 60.4 mV m/N and the largest shear coefficient 49.5 pC/N.", "The electrons' and the atoms' parts largely cancel, so e and the figures that follow from it are rough."]}, "run_times": {"this_property": ["r²SCAN+rVV10 finite-difference Γ-point phonons with their ground state, 2 runs (8 atoms): 1.9 min (144 k-points) and 7.3 min (9×9×9 k-mesh) on 16 vCPUs (AMD EPYC).", "r²SCAN DFPT permittivity and Born charges with their ground state (8 atoms, 144 k-points, further k-points of its own for the field's response): 73 s on 16 vCPUs (AMD EPYC).", "r²SCAN+rVV10 single point with Berry-phase polarisation, 7 runs (8 atoms, 7×7×7 k-mesh): 13 to 21 s each on 16 vCPUs (AMD EPYC), summing to 1.9 min.", "Together these used 3.3 vCPU-hours."]}}